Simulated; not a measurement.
{"formula": "Gd5Si3", "space_group": "C2/m", "property": "relaxed structure and ground state", "method": {"name": "LDA", "program": "dft", "in_general": "The crystal is relaxed with density functional theory in a plane-wave PAW code, using LDA, the local density approximation, with spin. DFT starts from a learned potential's guess (PET-MAD or PET-OMat) where that lies near the starting structure, and from the starting structure too where the guess goes far. A few collinear magnetic orders are tried wherever a moment survives, and the relaxation keeps the starting symmetry unless such an order lowers it. All this is at 0 K, for perfectly ordered crystals, without zero-point energy, spin–orbit coupling, a Hubbard U or long-range dispersion forces.", "caveats": ["Its PAW files were made for PBE, and in tests two programs' LDA formation energies typically differed by 0.01 eV per atom, and by 0.02 in oxides."]}, "structure": {"cell": {"a": 8.283, "b": 14.27, "c": 6.354, "beta": 90.5}, "sites": [["Gd", "4g", 0, 0.1435, 0], ["Gd", "4h", 0, 0.1879, 0.5], ["Gd", "4i", 0.271, 0, 0.7218], ["Gd", "8j", 0.1319, 0.3782, 0.7666], ["Si", "4i", 0.0835, 0, 0.3231], ["Si", "8j", 0.1964, 0.3007, 0.2168]], "relaxed_in": "LDA", "starting_structure": "a measured one from the Crystallography Open Database", "before_relaxation": {"space_group": "P6_3/mcm", "cell": {"a": 8.513, "c": 6.421}, "sites": [["Gd", "4d", "1/3", "2/3", 0], ["Gd", "6g", 0.2424, 0, 0.25], ["Si", "6g", 0.6044, 0, 0.25]]}}, "values": {"volume_Å3_per_atom": 23.47, "density_g_per_cm3": 7.7, "formation_energy_eV_per_atom": -0.683, "band_gap_eV": 0.0, "magnetic_order": "ferromagnetic", "net_spin_moment_μB_per_formula_unit": 36.43, "largest_atomic_spin_moment_μB": 7.05}, "measured": ["The calculation began from the structure of COD 1533596 (Journal of Solid State Chemistry 177, 415, 2004)."], "notes_on_the_results": {"notes": ["Relaxed Gd₅Si₃: space group C2/m, 16 atoms in the primitive cell, 23.47 Å³ per atom, 7.70 g/cm³", "The crystal began in space group P6_3/mcm with 16 atoms in the primitive cell, and lost some of that symmetry.", "Neighbours: Gd1 has 6 Si (2 at 2.98, 2 at 2.99 and 2 at 3.09 Å) and 6 Gd (2 at 3.24, 2 at 3.39 and 2 at 3.53 Å). Gd2 has 6 Si (2 at 2.92, 2 at 2.99 and 2 at 3.08 Å) and 8 Gd at 3.24 to 3.76 Å. Gd3 has 4 Si (2 at 2.88, 1 at 2.95 and 1 at 2.96 Å) and 10 Gd at 3.47 to 3.77 Å. Gd4 has 5 Si (4 at 2.92 to 3.11 and 1 at 3.71 Å) and 9 Gd at 3.38 to 3.83 Å. Si1 has 1 Si at 2.65 Å and 8 Gd at 2.95 to 2.99 Å. Si2 has 9 Gd (8 at 2.88 to 3.11 and 1 at 3.71 Å) and 1 Si at 3.24 Å.", "Formation energy: −0.683 eV per atom, from hcp Gd (space group P6_3/mmc, antiferromagnetic in LDA, unlike the real metal) and Si (space group Fd-3m).", "Magnetism: ferromagnetic, with a net moment of 36.43 μB per formula unit (μ₀M = 2.261 T). The moments within atomic spheres, whose radii are about 0.4 of each atom's shortest bond and so grow with it, are Gd1 7.05, Gd2 7.02, Gd3 7.02, Gd4 7.03, Si2 −0.04 μB.", "This is the lowest state found from 11 collinear starts. On the structure to which parallel spins first relaxed, rougher runs with fewer k-points give the states these energies in meV per Gd, by the share of Gd–Gd pairs that are opposed: parallel, 0; half at 3.10 Å, 1/4 at 3.55 Å and 2/3 at 3.70 Å, +23; all at 3.10 Å, half at 3.55 Å and 2/3 at 3.70 Å, +25; all at 3.10 Å, half at 3.55 Å and none at 3.70 Å, +26. With each relaxed and with the full k-points, the best other state lies 4.2 meV per Gd higher. The list leaves out further states, from +27 up.", "Parallel spins gain 7.1 meV per Gd by a distortion that changes the crystal's symmetry, to which an opposed order led, and the comparison allows for that.", "Band gap (LDA): none, so it is a metal. The density of states at the Fermi level, averaged over about 0.1 eV, is 0.68 per eV per atom. Its spin polarisation is 15%, in favour of the minority spin."]}, "run_times": {"this_calculation": ["LDA single point, 7 runs (16 atoms, spin-polarised): from 17 s (36 k-points) to 38 s (150 k-points, light settings) on 4 vCPUs (AMD EPYC), summing to 3.1 min.", "LDA single point, 13 runs (spin-polarised): from 14 s (16 atoms, 288 k-points) to 2.2 min (32 atoms, 108 k-points, light settings) on 16 vCPUs, summing to 12 min.", "LDA relaxation, 4 runs (spin-polarised): from 29 s (16 atoms, 150 k-points, 5 steps) to 11 min (32 atoms, 144 k-points, 5 steps) on 16 vCPUs, summing to 20 min.", "LDA single point with band energies, 2 runs (16 atoms, 240 k-points, bands at 161 k-points, spin-polarised): 60 s to 1.7 min each on 16 vCPUs.", "Together these used 9.6 vCPU-hours."]}}